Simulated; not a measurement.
{"formula": "Li2MgBr4", "space_group": "Cmmm", "property": "point defect", "of": {"defect": "Li on Mg's site"}, "method": {"name": "HSE06 supercell at one k-point, with the atoms held where r²SCAN left them after a search in PBEsol, and corrected for its size", "program": "VASP 6.6.1, with our DFT code for the band gap and the permittivities, and pydefect 0.10.1 for the correction", "known_error": "This sort of defect wasn't checked systematically, but donors' levels deeper than 0.1 eV were 0.3 eV from measured ones on average, and anion vacancies' 0.5 eV; it binds localised holes less deeply than our study in r²SCAN, by up to 2 eV in the widest gaps."}, "notes": ["Charges from +3 to −1 were calculated, in a supercell of 56 atoms whose images lie 11.0 Å apart. There, at one mean-value k-point, away from Γ, VASP relaxed 15 defect structures with PBEsol, and then, with r²SCAN, the best at each charge that the defect held. A relaxation stops, often at its first step in the second functional, once it is predicted to gain under 4 meV more in the first or 8 meV in the second, and that gain is counted. One that runs out of steps may have up to 50 meV left. The size correction (after Kumagai and Oba) uses a static permittivity of 9.3 to 10.4 by axis.", "Only the nearest neighbours are listed, so longer bonds may be left out.", "The remaining notes are on the crystal's structure and ground state.", "The gap of a halide in r²SCAN is typically 25 to 35% too narrow, by our tests."], "caution": "Some of these results are doubtful; see the notes after them.", "structure": {"cell": {"a": 7.791, "b": 11.025, "c": 3.864}, "sites": [["Li", "4e", 0.25, 0.25, 0], ["Mg", "2c", 0.5, 0, 0.5], ["Br", "4g", 0.2615, 0, 0], ["Br", "4j", 0, 0.2579, 0.5]], "relaxed_in": "r²SCAN", "starting_structure": "a calculated one from the Materials Project"}, "values": {"host_band_gap_eV": 5.8, "stable_charges": [0, -1], "further_charges_may_be_stable": true, "transition_levels": [{"charges": "0/-1", "above_valence_band_eV": 0.66, "below_conduction_band_eV": 5.15}]}, "ground_state": {"method": "r²SCAN", "program": "our DFT code", "energy_above_hull_meV_per_atom": 2, "magnetic_order": "none"}, "notes_on_the_results": {"notes": ["VASP then ran HSE06 on two of the defect's structures and on the perfect cell, with the atoms held. Those are the states that were stable in r²SCAN or might become so, and the hybrid hasn't tested any other charge. The valence-band top is the perfect cell's highest level, moved by r²SCAN's step from its k-point to the true top, and the gap of 5.8 eV is HSE06's by our DFT code.", "As the Fermi level rises through the gap, the defect's charge goes from 0 to −1. (0/−1) lies 0.66 eV above the valence-band top and 5.15 eV below the conduction-band bottom. No positive state was found to be stable in the gap (but no starting structure put a second hole into the first one's distortion).", "Counting from the valence-band top, the study from r²SCAN's energies, in the same gap, has (0/−1) at 1.50 eV. That study's energy at a charge of 0 isn't plain r²SCAN's, whose self-interaction tends to spread a carrier. The trapped hole's energy is taken from its orbital, as calculated in the same structure without that carrier.", "At a charge of −1, it has 6 Br at 2.71 to 2.74 Å, where Mg had 6 Br at 2.68 Å. At a charge of 0, with one unpaired electron and 95% of the atoms' spin on two Br, it has 6 Br at 2.53 to 2.78 Å, where Mg had 6 Br at 2.68 Å, and lies 0.4 Å off the site.", "With self-interaction taken out, the study in r²SCAN traps a hole 1.50 eV from the valence-band top, at a charge of 0. Methods can differ by half an eV or more on such a carrier, even on one structure.", "HSE06 often makes so wide a gap too narrow, by a few tenths of an eV or, in the widest, by over 2 eV, so levels may lie further from one edge or both than is given, and one just inside the true gap may be missed.", "The remaining notes are on the crystal's structure and ground state.", "Learned potentials relaxed some other structures of this formula and put them higher, and DFT didn't calculate them, so one may still be lower."]}, "run_times": {"this_property": ["Our DFT code, r²SCAN single point (7 atoms, 54 k-points): 5 s on 4 vCPUs (Intel Xeon).", "Our DFT code, HSE06 single point with band energies (7 atoms, 45 k-points, bands at 1 k-point): 10 s on 16 vCPUs (Intel Xeon).", "Our DFT code, r²SCAN single point with band energies (7 atoms, 128 k-points, bands at 4 k-points): 6 s on 4 vCPUs (Intel Xeon).", "Our DFT code, r²SCAN DFPT Γ-point phonons, permittivity and Born charges with their ground state (7 atoms, 54 k-points, further k-points of its own for the field's response): 15 s on 16 vCPUs (AMD EPYC).", "pydefect, finite-size charge corrections, 21 runs: 2 to 4 s each on 4 vCPUs (AMD EPYC), summing to 56 s.", "Its runs, timed or not, include those on the perfect crystal, and the semilocal search for the defect's structures."]}}